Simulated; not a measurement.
{"formula": "BaSeF", "space_group": "C2/m", "property": "electronic permittivity and Born charges", "method": {"name": "HSE06 perturbation theory, with the ions held, on the structure from r²SCAN+rVV10", "program": "dft", "known_error": "In our tests of HSE06 on 19 crystals without moments, the electronic permittivity was typically 2% from the measured one, and at worst 35% too low."}, "notes": ["The indices and the reflectance, at normal incidence, hold well below the gap and above the vibrations, and the polarisability is by Clausius and Mossotti's relation. A single permittivity is a mean over directions, and the single index and the reflectance follow from the mean electronic permittivity. The principal indices are listed lowest first, and the birefringence is their spread.", "Tensors have x along a and y in the plane of a and b, and a Born tensor is that of the atom at its site's listed position, with a row for each direction of the field.", "The structure's stability wasn't tested in HSE06.", "The remaining notes are on the crystal's structure and ground state.", "The gap in r²SCAN+rVV10 is typically 20 to 30% too narrow, by our tests."], "caution": "Some of these results are doubtful; see the notes after them.", "values": {"electronic_permittivity": 3.84, "refractive_index": 1.96, "principal_refractive_indices": [1.902, 1.922, 2.05], "birefringence": 0.148, "reflectance_below_the_gap": 0.105, "electronic_polarisability_Å3_per_formula_unit": 8.39, "electronic_permittivity_tensor": [[4.14, 0, 0.19], [0, 3.69, 0], [0.19, 0, 3.68]], "born_charges_e": [{"site": "Ba", "mean": 2.79, "tensor": [[2.83, 0, -0.13], [0, 2.72, 0], [-0.11, 0, 2.83]]}, {"site": "Se", "mean": -1.15, "tensor": [[-1.37, 0, 0.23], [0, -1.24, 0], [0.09, 0, -0.85]]}, {"site": "F", "mean": -1.64, "tensor": [[-1.46, 0, -0.09], [0, -1.47, 0], [0.02, 0, -1.98]]}]}, "structure": {"cell": {"a": 6.273, "b": 6.371, "c": 7.453, "beta": 103.78}, "sites": [["Ba", "4i", 0.2073, 0, 0.8008], ["Se", "4i", 0.348, 0, 0.3702], ["F", "4g", 0, 0.238, 0]], "relaxed_in": "r²SCAN+rVV10", "starting_structure": "a calculated one, made by putting other elements into a structure from the Materials Project or the Crystallography Open Database and relaxing it with the learned potential PET-OMat"}, "ground_state": {"method": "r²SCAN+rVV10", "program": "dft", "energy_above_hull_meV_per_atom": 0, "magnetic_order": "none"}, "notes_on_the_results": {"notes": ["Those differ slightly, which adds to the error of any difference between the runs, and can by itself fail a check.", "The field's k-mesh was a little too coarse. So HSE06's response is corrected by two thirds of the change that r²SCAN shows from that mesh to a converged one, since HSE06's electronic permittivity changed by about that share in our tests. Uncorrected, the mean electronic permittivity is 3.80."]}, "run_times": {"this_property": ["HSE06 single point (6 atoms, 30 k-points): 10 s on 16 vCPUs (AMD EPYC).", "HSE06 DFPT permittivity and Born charges with their ground state (6 atoms, 30 k-points): 5.2 min on 16 vCPUs (AMD EPYC).", "r²SCAN DFPT permittivity and Born charges with their ground state (6 atoms, 30 k-points): 50 s on 4 vCPUs (AMD EPYC).", "r²SCAN DFPT permittivity and Born charges with their ground state (6 atoms, 120 k-points, further k-points of its own for the field's response): 13 s on 16 vCPUs (AMD EPYC).", "Together these used 93 vCPU-minutes."]}}